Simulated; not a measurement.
{"formula": "PoO2", "space_group": "Fm-3m", "property": "point defect", "of": {"defect": "N on O's site"}, "method": {"name": "r²SCAN supercell at one k-point, searched from several starting structures in PBEsol, corrected for its size, and set against HSE06's band edges", "program": "VASP 6.6.1, with our DFT code for the band edges and the permittivity, and pydefect 0.10.1 for the correction", "known_error": "Twenty-four acceptors' levels were 0.26 eV from measured ones on average, and mostly too deep; formation energies were 0.5 eV off for Schottky and Frenkel pairs, nearly all in halides, and a like calculation of neutral oxygen vacancies was 0.8 eV off."}, "notes": ["Charges from +3 to −1 were calculated, in a supercell of 60 atoms whose images lie 10.2 Å apart. There, at one mean-value k-point, away from Γ, VASP relaxed 18 defect structures with PBEsol, and then, with r²SCAN, the best at each charge that the defect held. A relaxation stops, often at its first step in the second functional, once it is predicted to gain under 4 meV more in the first or 8 meV in the second, and that gain is counted. One that runs out of steps may have up to 50 meV left. The size correction (after Kumagai and Oba) uses a static permittivity of over 200.", "Each charge's spin was chosen at a k-point that splits degenerate levels, and in PBEsol unless another came close there, so a higher one may be the true one. Only the nearest neighbours are listed, so longer bonds may be left out. In such a compound of Po, HSE06's gap may be too wide as well as too narrow, and the levels' depths err with it. The edges' error also passes into the formation energies of charged states, and of those with a shallow or localised carrier.", "The remaining notes are on the crystal's structure and ground state.", "A real form can lie above another if it is made at high pressure or temperature. DFT can also misrank two forms, as r²SCAN puts rutile above anatase, and hcp Co above bcc.", "Nearly all the compounds of Po from which the hull is built are copies of like elements' compounds, so a missing competing phase is likelier than usual.", "Without spin–orbit coupling, the gap in r²SCAN of a compound of Pb, Bi or Po can be far wider than the real one, as it is in PbTe and Bi₂Te₃.", "With spin–orbit coupling a gap in r²SCAN is usually too narrow, so it needn't be nearer the real one than the gap without."], "caution": "Some of these results are doubtful; see the notes after them.", "structure": {"cell": {"a": 5.453}, "sites": [["Po", "4a", 0, 0, 0], ["O", "8c", 0.25, 0.25, 0.25]], "relaxed_in": "r²SCAN", "starting_structure": "a measured one from the Crystallography Open Database"}, "values": {"host_band_gap_eV": 2.58, "stable_charges": null, "transition_levels": [{"charges": "+3/+2", "above_valence_band_eV": 1.19, "below_conduction_band_eV": 1.39}, {"charges": "+2/+1", "above_valence_band_eV": null, "below_conduction_band_eV": null}, {"charges": "+1/-1", "above_valence_band_eV": null, "below_conduction_band_eV": null}], "formation_energy_with_fermi_level_at_valence_band_top_eV": {"+3": -0.29, "+2": 0.9, "+1": null, "0": 3.87, "-1": 4.55}, "formation_energy_with_fermi_level_in_mid_gap_eV": null, "growth_for_these_energies": {"favours_the_defect": "most", "chemical_potentials_from_elements_at_0_K_eV": {"N": -1.03, "O": -1.52}, "in_equilibrium_with": ["N₂ gas at 1000 K and 1 bar", "elemental Po"]}, "unpaired_electrons": {"+3": 2, "+2": 1, "+1": 0, "-1": 0}}, "ground_state": {"method": "r²SCAN", "program": "our DFT code", "energy_above_hull_meV_per_atom": 73, "magnetic_order": "none"}, "notes_on_the_results": {"notes": ["Aligned by the mean electrostatic potential, HSE06's valence-band top lies 0.51 eV below r²SCAN's, and its conduction-band bottom 0.13 eV above r²SCAN's, whose gap is 1.94 eV with the supercell's settings. These values leave out spin–orbit coupling, which narrows the ground state's gap by 0.62 eV. Unless it is said below, a deep level stays put while those edges move, so its depth changes by that edge's shift.", "At a charge of −1, it has 4 Po at 2.27 Å and 6 O at 2.72 to 2.75 Å, where O had 4 Po at 2.36 Å and 6 O at 2.73 Å. At a charge of +2, with one unpaired electron and 80% of the atoms' spin on one N and one O, it has 1 O at 1.33 Å and 2 Po at 2.22 to 2.25 Å, where O had 4 Po at 2.36 Å and 6 O at 2.73 Å (of which 2 Po are now 3.58 to 3.69 Å away and 5 O are now 2.93 to 4.17 Å away), and lies 1.6 Å off the site. At a charge of +3, with two unpaired electrons and 74% of the atoms' spin on one N and one O, it has 1 O at 1.27 Å and 2 Po at 2.35 Å, where O had 4 Po at 2.36 Å and 6 O at 2.73 Å (of which 2 Po are now 3.55 to 3.73 Å away and 5 O are now 2.97 to 4.18 Å away), and lies 1.6 Å off the site.", "At a charge of +1 it or the atoms near it can rearrange, but the best such structure that was found misses being stable by 0.22 eV where it comes nearest: it has 6 O at 1.43 to 2.84 Å and 2 Po at 2.16 Å, where O had 4 Po at 2.36 Å and 6 O at 2.73 Å (of which 2 Po are now 2.75 to 2.78 Å away), and lies 0.3 Å off the site, and one O atom has moved 1.5 Å towards the defect's site.", "The closed shell at a charge of +1 came out unstable beside a stable open one, from whose structure it wasn't started. So a lower form or spin of it may have been missed, and its energy and levels aren't settled. That charge may be the lowest in mid-gap, so the energy there isn't settled.", "These numbers aren't settled, and are only for information. The charges that came out stable are +3, +2 and −1. With the Fermi level at the valence-band top, the formation energy came out at 2.34 eV at a charge of +1. Counted from the valence-band top, the runs put the level (+2/−1) at 1.22 eV. In mid-gap the formation energy came out at 3.26 eV.", "N₂ and O₂ are taken as no richer than at 1000 K and 1 bar, and all else is at 0 K. With the Fermi level less than 0.10 eV above the valence-band top its energy is below zero, so it would form until it had pushed the Fermi level back.", "The remaining notes are on the crystal's structure and ground state.", "Its volume ends 9% smaller than in the measured structure from which it began, which is beyond the usual error.", "The crystal lies 73 meV per atom above another structure of this formula, one built by analogy with a form of TeO₂, in space group Pbca."]}, "run_times": {"this_property": ["Our DFT code, r²SCAN single point (3 atoms, 6×6×6 k-mesh): 2 s on 4 vCPUs (AMD EPYC).", "Our DFT code, HSE06 single point with band energies (3 atoms, 6×6×6 k-mesh, bands at 2 k-points): 9 s on 16 vCPUs (AMD EPYC).", "Our DFT code, r²SCAN single point with band energies (3 atoms, 432 k-points, bands at 4 k-points): 2 s on 4 vCPUs (AMD EPYC).", "Our DFT code, r²SCAN DFPT Γ-point phonons, permittivity and Born charges with their ground state (3 atoms, 6×6×6 k-mesh, 6×6×6 k-mesh for the field's response in a reduced basis, 10×10×10 k-mesh for the sum of the electric susceptibility): 22 s on 4 vCPUs (Intel Xeon 6975P-C).", "Our DFT code, r²SCAN DFPT Γ-point phonons with their ground state (3 atoms, 1,024 k-points): 1.9 min on 4 vCPUs (AMD EPYC 7R43).", "pydefect, finite-size charge corrections, 25 runs: 1 to 3 s each on 4 vCPUs (AMD EPYC), summing to 58 s.", "Its runs, timed or not, include those on the perfect crystal, and any on an element, but not those behind its hull of competing phases."]}}